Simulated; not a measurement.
{"fragment": "Al(CH3CH(CH2)CH3)", "formula": "AlC4H9", "abbreviations": {"CH3CH(CH2)CH3": "isobutyl, C4H9"}, "face": "D0₂₃-ZrAl₃(110)", "about": "Part of a network of reactions for the thermal atomic layer deposition of ZrAl3 on itself. The slab was cut from the crystal at rev-vdW-DF2's lattice (a = 4.007, c = 17.296 Å), and is 8.6 Å thick, with its lowest 57% of atoms held and Al outermost. In rev-vdW-DF2 it had the lowest surface energy of 26 endings of 5 low-index faces that aren't polar, each in its smallest cell, at chemical potentials midway between those of the film's equilibria with its two neighbouring solids. In rev-vdW-DF2's tests of this slab with Cl, CO and an adatom, a finer k-mesh than the energies' moved an energy of adsorption by up to 0.03 eV (1.9%), a wider cell (where the site was the same) by 0.01 eV (0.7%), and more held layers by 0.05 eV (3.6%), where the percentages are of those energies' mean size. The film is taken to be this form of the crystal, though it may grow in another, or be amorphous.", "method": "Plane-wave PAW DFT. rev-vdW-DF2 made the structures and vibrations, from starts that learned potentials proposed, and r²SCAN+rVV10, optB88-vdW and RPBE are single points on those structures. optB88-vdW is close kin to rev-vdW-DF2, so their agreement shows little, and RPBE has no dispersion, so it binds large fragments too weakly. A star marks what is adsorbed. Each fragment is alone in its cell on a clean face, where a film that grows is crowded and rough. Energies are electronic, with no zero-point energy unless they say so. The slab is Al66Zr18, with its lowest 48 atoms held, in a cell of 1.47 nm² by 27.5 Å, with a dipole correction. Its k-mesh is 2×2 shifted for structures and 3×3 shifted for energies, which are extrapolated from a Gaussian smearing of 0.2 eV. Each energy had a search for lower electronic states. rev-vdW-DF2's also tested for a magnet, and the other methods have spin only where it found one. Free molecules and solids were relaxed in rev-vdW-DF2 too, in cells and meshes of their own, and each method has one cutoff for them and the slab. Atoms count as bonded within 1.22 times the sum of their covalent radii plus 0.1 Å, and hollows of different stacking aren't told apart. Wavenumbers are with the slab held still, so by the reduced mass the stretch of a bond to one of its atoms is too low, by up to about half where that atom is much the lighter.", "search": "The learned potential PET-MAD relaxed 112 starts, which were made by docking it at random sites. It then tried 96 changes to the lowest. Another learned potential relaxed 144 more starts. DFT relaxed 5 of the proposed structures.", "known_errors": ["Against 9 binding energies of H, O and small molecules on Ru, Rh and Ir, derived from measurements, the mean absolute error was 0.33 eV (29% of the mean size) in rev-vdW-DF2, 0.49 (43%) in r²SCAN+rVV10, 0.33 (29%) in optB88-vdW and 0.29 (25%) in RPBE. In rev-vdW-DF2, all of them were too strong. RPBE's error is mostly that of NH₃ and two alkanes, which it binds too weakly or not at all. In rev-vdW-DF2, 7 differences between them of over 0.2 eV (0.61 on average) were 25% off, and 100% had the right sign. So rev-vdW-DF2 missed our pass mark (0.2 eV and 25%, with differences under 50% off and 85% right in sign). Trends between faces are barely tested. No measured case had a halogen, a precursor or a large ligand, or was on Mo or a compound.", "In all 26 whole reactions that were checked against tabulated enthalpies (of metal halides, carbonyls and RuO₄), all four methods put the way from the gaseous precursor to the film too far uphill, by a mean 1.6 to 1.9 eV a molecule (47% to 57% of the mean size). Their spread doesn't show this error, and how it's shared among the steps is unknown.", "A random 75 early fragments were searched again, about three times as hard and from another seed. In rev-vdW-DF2 that found a state over 0.1 eV lower (3% of a mean formation energy) in 6 of them, by at most 0.8 eV. The larger ones among them had had about 50 to 65 starts on PET-MAD, where later ones have 112."], "first_starts_that_became_something_else_on_PET-MAD": {"Al* + CH3CH(CH2)CH3*": 1}, "formation_energy_eV": {"reaction": "Al(solid) + 4 CH4(g) → Al(CH3CH(CH2)CH3)* + 3.5 H2(g)", "rev-vdW-DF2": 1.97, "r²SCAN+rVV10": 2.31, "optB88-vdW": 1.88, "RPBE": 2.98, "range": "1.10 eV, 48% of their mean size (0.43 eV without RPBE)", "signs": "agree"}, "in_rev-vdW-DF2": {"bonded": "Al to 4 Al and 1 Zr", "bonds_to_the_slab_Å": {"Al1–Zr(s)": [2.7], "Al1–Al(s)": [2.91, 2.95, 2.97, 3.01]}, "own_bonds_Å": {"Al1–C2": 1.99, "C2–C5": 1.54, "C5–C7": 1.53, "C5–C11": 1.53}, "bader_charge_e": -0.09, "bader_charges_e": {"Al1": 0.63, "C2": -0.69, "C5": 0.09, "C7": 0.01, "C11": 0.02}, "work_function_eV": {"clean": 4.21, "with_it": 4.0}, "d_band_centre_of_the_bonded_atoms_when_clean_eV": 1.24, "largest_move_of_a_slab_atom_Å": 0.08, "wavenumbers_cm-1": "38 45 57 76 93 135 157 215 237 266 342 364 480 585 635 787 892 939 943 994 999 1148 1157 1177 1283 1313 1347 1363 1386 1419 1432 1435 1450 2871 2883 2895 2909 2944 2966 2971 3001 3003", "poses_and_their_eV_above_it_on_the_structures_mesh": [["Al to 4 Al and 1 Zr", 0.0], ["Al to 4 Al and 1 Zr", 0.02]], "structure_Å": "Al1 0.00 0.00 1.19; C2 -0.06 0.14 3.17; H3 0.44 1.08 3.45; H4 0.58 -0.68 3.55; C5 -1.45 0.05 3.83; H6 -1.30 0.05 4.93; C7 -2.16 -1.25 3.47; H8 -1.56 -2.13 3.73; H9 -3.14 -1.34 3.98; H10 -2.36 -1.30 2.38; C11 -2.32 1.26 3.49; H12 -1.82 2.21 3.76; H13 -2.55 1.31 2.41; H14 -3.29 1.23 4.02; Zr(s) 0.06 -0.15 -1.50; Al(s) 2.60 -0.64 0.05; Al(s) 0.59 -2.67 0.04; Al(s) -2.57 0.39 -0.33; Al(s) -0.53 2.49 -0.31"}, "run_times": ["a search for a fragment's poses with the learned potential PET-MAD (98 atoms): 926 s on 16 vCPUs (Intel Xeon).", "relaxations with a learned potential, and not DFT (98 atoms): 27 s on one shared H100.", "rev-vdW-DF2 relaxation of a slab, 6 runs (84 to 98 atoms): 34 to 725 s each on 16 vCPUs (AMD EPYC, Intel Xeon).", "rev-vdW-DF2 single point on a slab, with a search for lower electronic states, 3 runs (84 to 98 atoms): 20 to 343 s each on 16 vCPUs (AMD EPYC, Intel Xeon).", "r²SCAN+rVV10 single point on a slab, with a search for lower electronic states, 2 runs (84 to 98 atoms): 112 to 170 s each on 16 vCPUs (AMD EPYC, Intel Xeon).", "optB88-vdW single point on a slab, with a search for lower electronic states, 2 runs (84 to 98 atoms): 71 to 171 s each on 16 vCPUs (AMD EPYC, Intel Xeon).", "RPBE single point on a slab, with a search for lower electronic states, 2 runs (84 to 98 atoms): 30 to 33 s each on 16 vCPUs (AMD EPYC).", "rev-vdW-DF2 force constants of an adsorbate by finite differences in the DFT code, 3 runs (98 atoms): 389 to 582 s each on 16 vCPUs (AMD EPYC, Intel Xeon)."]}